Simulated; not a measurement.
{"material": "amorphous Al₀.₆Be₀.₄O₁.₁₁N₀.₁₂ on 4H-SiC", "family": "amorphous insulators on GaN and silicon carbide", "design": {"channel": "4H-SiC", "host": "Al", "guest": "Be", "share": 0.4, "nitrogen": 0.1}, "what": "one periodic stack of amorphous Al₀.₆Be₀.₄O₁.₁₁N₀.₁₂ and 4H-SiC(0001), with two interfaces", "formula": "Al34Be23C120H24N8O74Si120", "method": "Quenched from the melt with the learned potential PET-MAD, and partly relaxed in r²SCAN with the channel's inner planes held. The barriers use this stack's line-up, HSE06 edges for the channel, and dielectric-dependent PBE0 edges for the vibrating glass. The channel is two mirrored halves, whose backs are capped with hydrogen and face each other across a gap.", "check_against_measurements": {"summary": "Barriers for holes were compared with 18 photoemission values from three groups, mostly of simple oxides on GaN. A change of insulator within one group's values was 0.63 eV off, against 1.03 eV for predicting no change, but among the metal oxides alone it was hardly better than predicting no change. Barriers for electrons failed the same check (1.6 eV off, no better than no change), and oxynitrides, the interface's own dipole and the other properties are unchecked.", "properties": {"barrier for holes": {"bar": "missed, with an error in a change of 0.63 eV, where 0.5 was allowed and predicting no change gives 1.03", "least_change_taken_as_resolved": "0.65 eV"}}, "failed": {"barrier for electrons": "an error in a change of 1.63 eV, against a bar of 0.50 and 1.60 for predicting no change"}}, "known_limit": "Against 12 measured cases on GaN and SiC, ten of this method's conduction edges were within about 0.8 eV, as often high as low. MgO's was about 3 eV too low, and that of an oxide of Al and Ti 1.5 eV too high. So a change in the barrier for electrons between insulators was no better than predicting none.", "caveats": ["By our own rule, a cell is partly crystallised if its cations' strongest Bragg peak is over half a perfect crystal's. Glassy ones have 0.15 to 0.4 of it, and some lie between.", "The hybrid's gaps of these glasses can miss those of real films by about 2 eV either way. Silica's is 9.9 eV against a measured 8.9 (Afanas'ev and Stesmans, 2000), and MgO's barriers on GaN are 2.3 eV for holes and 0.1 for electrons, against a measured 1.2 and 2.8 (Supardan and colleagues, 2019)."], "against_photoemission": "This very pair wasn't compared. In the check's Al₂O₃ on 4H-SiC, the insulator's conduction edge over the channel's valence edge is 0.82 eV below one group's measured value, and the barrier for holes is 0.71 eV above one group's measured value. Nitrogen moves the valence edge, and this design may miss by another amount.", "quench_ps": 14.1, "partly_crystallised": false, "strongest_bragg_peak_of_the_cations": 0.238, "barriers_ev": {"electrons": 1.691, "holes": 2.028}, "r2scan_gap_at_one_k_point_ev": 2.313, "largest_force_left_ev_angstrom": 0.084, "structure_from_learned_potential": {"lattice_angstrom": [[9.228, 5.328, 0.0], [-9.228, 5.328, 0.0], [0.0, 0.0, 44.488]], "sites_fractional": [["Si", 0.0001, 0.5013, 0.6166], ["Si", 0.1611, 0.8344, 0.6157], ["Si", 0.006, 0.0072, 0.6157], ["Si", 0.1694, 0.3384, 0.6169], ["Si", 0.3288, 0.6819, 0.6188], ["Si", 0.3366, 0.1782, 0.617], ["Si", 0.5058, 0.5053, 0.6163], ["Si", 0.6616, 0.8312, 0.6153], ["Si", 0.507, 0.0054, 0.6162], ["Si", 0.6655, 0.3377, 0.6138], ["Si", 0.8335, 0.6773, 0.6156], ["Si", 0.8418, 0.1717, 0.6174], ["C", 0.1623, 0.6692, 0.6016], ["C", 0.3355, 0.0054, 0.6048], ["C", 0.1697, 0.1731, 0.6019], ["C", 0.336, 0.5091, 0.6052], ["C", 0.5003, 0.8382, 0.6016], ["C", 0.5, 0.3379, 0.6008], ["C", 0.6666, 0.6699, 0.6007], ["C", 0.834, 0.001, 0.6036], ["C", 0.6727, 0.172, 0.602], ["C", 0.8341, 0.5068, 0.6031], ["C", 0.0004, 0.8399, 0.6009], ["C", 0.0034, 0.3363, 0.6018], ["Si", 0.166, 0.6668, 0.5596], ["Si", 0.3339, 0.001, 0.5603], ["Si", 0.1672, 0.1679, 0.5594], ["Si", 0.3336, 0.502, 0.5607], ["Si", 0.4997, 0.8339, 0.5594], ["Si", 0.4995, 0.3339, 0.5589], ["Si", 0.6664, 0.6669, 0.5589], ["Si", 0.8333, 0.0001, 0.5599], ["Si", 0.668, 0.1672, 0.5594], ["Si", 0.8339, 0.5017, 0.5597], ["Si", 0.9998, 0.8342, 0.559], ["Si", 0.0007, 0.3337, 0.5595], ["C", 0.1667, 0.5, 0.5454], ["C", 0.3333, 0.8333, 0.5454], ["C", 0.1667, 1.0, 0.5454], ["C", 0.3333, 0.3333, 0.5454], ["C", 0.5, 0.6667, 0.5454], ["C", 0.5, 0.1667, 0.5454], ["C", 0.6667, 0.5, 0.5454], ["C", 0.8333, 0.8333, 0.5454], ["C", 0.6667, 1.0, 0.5454], ["C", 0.8333, 0.3333, 0.5454], ["C", 0.0, 0.6667, 0.5454], ["C", 0.0, 0.1667, 0.5454], ["Si", 0.1667, 0.5, 0.5028], ["Si", 0.3333, 0.8333, 0.5028], ["Si", 0.1667, 1.0, 0.5028], ["Si", 0.3333, 0.3333, 0.5028], ["Si", 0.5, 0.6667, 0.5028], ["Si", 0.5, 0.1667, 0.5028], ["Si", 0.6667, 0.5, 0.5028], ["Si", 0.8333, 0.8333, 0.5028], ["Si", 0.6667, 1.0, 0.5028], ["Si", 0.8333, 0.3333, 0.5028], ["Si", 0.0, 0.6667, 0.5028], ["Si", 0.0, 0.1667, 0.5028], ["C", 0.1667, 0.6667, 0.4886], ["C", 0.3333, 0.0, 0.4886], ["C", 0.1667, 0.1667, 0.4886], ["C", 0.3333, 0.5, 0.4886], ["C", 0.5, 0.8333, 0.4886], ["C", 0.5, 0.3333, 0.4886], ["C", 0.6667, 0.6667, 0.4886], ["C", 0.8333, 0.0, 0.4886], ["C", 0.6667, 0.1667, 0.4886], ["C", 0.8333, 0.5, 0.4886], ["C", 0.0, 0.8333, 0.4886], ["C", 0.0, 0.3333, 0.4886], ["Si", 0.1667, 0.6667, 0.4462], ["Si", 0.3333, 0.0, 0.4462], ["Si", 0.1667, 0.1667, 0.4462], ["Si", 0.3333, 0.5, 0.4462], ["Si", 0.5, 0.8333, 0.4462], ["Si", 0.5, 0.3333, 0.4462], ["Si", 0.6667, 0.6667, 0.4462], ["Si", 0.8333, 0.0, 0.4462], ["Si", 0.6667, 0.1667, 0.4462], ["Si", 0.8333, 0.5, 0.4462], ["Si", 0.0, 0.8333, 0.4462], ["Si", 0.0, 0.3333, 0.4462], ["C", 1.0, 0.5, 0.4322], ["C", 0.1667, 0.8333, 0.4322], ["C", 0.0, 0.0, 0.4322], ["C", 0.1667, 0.3333, 0.4322], ["C", 0.3333, 0.6667, 0.4322], ["C", 0.3333, 0.1667, 0.4322], ["C", 0.5, 0.5, 0.4322], ["C", 0.6667, 0.8333, 0.4322], ["C", 0.5, 1.0, 0.4322], ["C", 0.6667, 0.3333, 0.4322], ["C", 0.8333, 0.6667, 0.4322], ["C", 0.8333, 0.1667, 0.4322], ["Si", 1.0, 0.5, 0.3896], ["Si", 0.1667, 0.8333, 0.3896], ["Si", 0.0, 0.0, 0.3896], ["Si", 0.1667, 0.3333, 0.3896], ["Si", 0.3333, 0.6667, 0.3896], ["Si", 0.3333, 0.1667, 0.3896], ["Si", 0.5, 0.5, 0.3896], ["Si", 0.6667, 0.8333, 0.3896], ["Si", 0.5, 1.0, 0.3896], ["Si", 0.6667, 0.3333, 0.3896], ["Si", 0.8333, 0.6667, 0.3896], ["Si", 0.8333, 0.1667, 0.3896], ["C", 0.1667, 0.6667, 0.3754], ["C", 0.3333, 0.0, 0.3754], ["C", 0.1667, 0.1667, 0.3754], ["C", 0.3333, 0.5, 0.3754], ["C", 0.5, 0.8333, 0.3754], ["C", 0.5, 0.3333, 0.3754], ["C", 0.6667, 0.6667, 0.3754], ["C", 0.8333, 0.0, 0.3754], ["C", 0.6667, 0.1667, 0.3754], ["C", 0.8333, 0.5, 0.3754], ["C", 0.0, 0.8333, 0.3754], ["C", 0.0, 0.3333, 0.3754], ["H", 0.1667, 0.6667, 0.3514], ["H", 0.3333, 0.0, 0.3514], ["H", 0.1667, 0.1667, 0.3514], ["H", 0.3333, 0.5, 0.3514], ["H", 0.5, 0.8333, 0.3514], ["H", 0.5, 0.3333, 0.3514], ["H", 0.6667, 0.6667, 0.3514], ["H", 0.8333, 0.0, 0.3514], ["H", 0.6667, 0.1667, 0.3514], ["H", 0.8333, 0.5, 0.3514], ["H", 0.0, 0.8333, 0.3514], ["H", 0.0, 0.3333, 0.3514], ["Si", 0.9972, 0.4978, 0.001], ["Si", 0.1578, 0.826, 0.0003], ["Si", 0.9973, 0.9953, 0.9992], ["Si", 0.1667, 0.3363, 0.9981], ["Si", 0.3329, 0.669, 0.0007], ["Si", 0.3368, 0.1666, 0.9989], ["Si", 0.4986, 0.5033, 0.0], ["Si", 0.6664, 0.8337, 0.0019], ["Si", 0.498, 0.9981, 0.0011], ["Si", 0.6702, 0.3335, 0.0004], ["Si", 0.8282, 0.668, 0.9992], ["Si", 0.8346, 0.1593, 0.9983], ["C", 0.1639, 0.6639, 0.0147], ["C", 0.3292, 0.9961, 0.0134], ["C", 0.1666, 0.1663, 0.0115], ["C", 0.3317, 0.5, 0.0141], ["C", 0.4999, 0.8344, 0.0149], ["C", 0.5021, 0.3352, 0.0133], ["C", 0.6648, 0.6663, 0.0146], ["C", 0.8345, 0.9978, 0.0147], ["C", 0.6676, 0.165, 0.0135], ["C", 0.832, 0.5019, 0.0136], ["C", 0.9959, 0.831, 0.0143], ["C", 0.9975, 0.3303, 0.0131], ["Si", 0.1662, 0.6661, 0.0569], ["Si", 0.3323, 0.9992, 0.0564], ["Si", 0.1666, 0.1667, 0.0556], ["Si", 0.3328, 0.4997, 0.0565], ["Si", 0.4999, 0.8336, 0.0571], ["Si", 0.5003, 0.3338, 0.0563], ["Si", 0.6665, 0.6665, 0.0569], ["Si", 0.8339, 0.9999, 0.0568], ["Si", 0.6672, 0.1663, 0.0565], ["Si", 0.8329, 0.5006, 0.0566], ["Si", 0.999, 0.833, 0.0567], ["Si", 0.9997, 0.3325, 0.0561], ["C", 0.1667, 0.5, 0.0706], ["C", 0.3333, 0.8333, 0.0706], ["C", 0.1667, 1.0, 0.0706], ["C", 0.3333, 0.3333, 0.0706], ["C", 0.5, 0.6667, 0.0706], ["C", 0.5, 0.1667, 0.0706], ["C", 0.6667, 0.5, 0.0706], ["C", 0.8333, 0.8333, 0.0706], ["C", 0.6667, 1.0, 0.0706], ["C", 0.8333, 0.3333, 0.0706], ["C", 0.0, 0.6667, 0.0706], ["C", 0.0, 0.1667, 0.0706], ["Si", 0.1667, 0.5, 0.1132], ["Si", 0.3333, 0.8333, 0.1132], ["Si", 0.1667, 1.0, 0.1132], ["Si", 0.3333, 0.3333, 0.1132], ["Si", 0.5, 0.6667, 0.1132], ["Si", 0.5, 0.1667, 0.1132], ["Si", 0.6667, 0.5, 0.1132], ["Si", 0.8333, 0.8333, 0.1132], ["Si", 0.6667, 1.0, 0.1132], ["Si", 0.8333, 0.3333, 0.1132], ["Si", 0.0, 0.6667, 0.1132], ["Si", 0.0, 0.1667, 0.1132], ["C", 0.1667, 0.6667, 0.1274], ["C", 0.3333, 0.0, 0.1274], ["C", 0.1667, 0.1667, 0.1274], ["C", 0.3333, 0.5, 0.1274], ["C", 0.5, 0.8333, 0.1274], ["C", 0.5, 0.3333, 0.1274], ["C", 0.6667, 0.6667, 0.1274], ["C", 0.8333, 0.0, 0.1274], ["C", 0.6667, 0.1667, 0.1274], ["C", 0.8333, 0.5, 0.1274], ["C", 0.0, 0.8333, 0.1274], ["C", 0.0, 0.3333, 0.1274], ["Si", 0.1667, 0.6667, 0.1698], ["Si", 0.3333, 0.0, 0.1698], ["Si", 0.1667, 0.1667, 0.1698], ["Si", 0.3333, 0.5, 0.1698], ["Si", 0.5, 0.8333, 0.1698], ["Si", 0.5, 0.3333, 0.1698], ["Si", 0.6667, 0.6667, 0.1698], ["Si", 0.8333, 0.0, 0.1698], ["Si", 0.6667, 0.1667, 0.1698], ["Si", 0.8333, 0.5, 0.1698], ["Si", 0.0, 0.8333, 0.1698], ["Si", 0.0, 0.3333, 0.1698], ["C", 1.0, 0.5, 0.1838], ["C", 0.1667, 0.8333, 0.1838], ["C", 0.0, 0.0, 0.1838], ["C", 0.1667, 0.3333, 0.1838], ["C", 0.3333, 0.6667, 0.1838], ["C", 0.3333, 0.1667, 0.1838], ["C", 0.5, 0.5, 0.1838], ["C", 0.6667, 0.8333, 0.1838], ["C", 0.5, 1.0, 0.1838], ["C", 0.6667, 0.3333, 0.1838], ["C", 0.8333, 0.6667, 0.1838], ["C", 0.8333, 0.1667, 0.1838], ["Si", 1.0, 0.5, 0.2264], ["Si", 0.1667, 0.8333, 0.2264], ["Si", 0.0, 0.0, 0.2264], ["Si", 0.1667, 0.3333, 0.2264], ["Si", 0.3333, 0.6667, 0.2264], ["Si", 0.3333, 0.1667, 0.2264], ["Si", 0.5, 0.5, 0.2264], ["Si", 0.6667, 0.8333, 0.2264], ["Si", 0.5, 1.0, 0.2264], ["Si", 0.6667, 0.3333, 0.2264], ["Si", 0.8333, 0.6667, 0.2264], ["Si", 0.8333, 0.1667, 0.2264], ["C", 0.1667, 0.6667, 0.2406], ["C", 0.3333, 0.0, 0.2406], ["C", 0.1667, 0.1667, 0.2406], ["C", 0.3333, 0.5, 0.2406], ["C", 0.5, 0.8333, 0.2406], ["C", 0.5, 0.3333, 0.2406], ["C", 0.6667, 0.6667, 0.2406], ["C", 0.8333, 0.0, 0.2406], ["C", 0.6667, 0.1667, 0.2406], ["C", 0.8333, 0.5, 0.2406], ["C", 0.0, 0.8333, 0.2406], ["C", 0.0, 0.3333, 0.2406], ["H", 0.1667, 0.6667, 0.2646], ["H", 0.3333, 0.0, 0.2646], ["H", 0.1667, 0.1667, 0.2646], ["H", 0.3333, 0.5, 0.2646], ["H", 0.5, 0.8333, 0.2646], ["H", 0.5, 0.3333, 0.2646], ["H", 0.6667, 0.6667, 0.2646], ["H", 0.8333, 0.0, 0.2646], ["H", 0.6667, 0.1667, 0.2646], ["H", 0.8333, 0.5, 0.2646], ["H", 0.0, 0.8333, 0.2646], ["H", 0.0, 0.3333, 0.2646], ["N", 0.335, 0.6851, 0.9623], ["Be", 0.7191, 0.3612, 0.8263], ["Al", 0.8319, 0.6969, 0.7165], ["Al", 0.0272, 0.3597, 0.6748], ["O", 0.1769, 0.5095, 0.9181], ["Al", 0.8015, 0.2581, 0.7786], ["Al", 0.0296, 0.2038, 0.7435], ["O", 0.981, 0.9654, 0.8638], ["O", 0.9821, 0.8009, 0.8144], ["Be", 0.7172, 0.3781, 0.7168], ["Be", 0.211, 0.7678, 0.6716], ["Al", 0.9781, 0.1277, 0.8714], ["O", 0.1488, 0.4719, 0.8099], ["Al", 0.64, 0.0789, 0.7231], ["N", 0.8313, 0.7236, 0.7584], ["Be", 0.6635, 0.669, 0.6663], ["Al", 0.5098, 0.1916, 0.8695], ["O", 0.6396, 0.6674, 0.8174], ["O", 0.6831, 0.3243, 0.9624], ["O", 0.2032, 0.1147, 0.8166], ["O", 0.717, 0.9612, 0.8107], ["O", 0.3431, 0.2161, 0.6536], ["O", 0.6732, 0.3555, 0.8608], ["O", 0.0005, 0.161, 0.9117], ["O", 0.923, 0.023, 0.7581], ["O", 0.5064, 0.6855, 0.9208], ["Al", 0.5175, 0.168, 0.9469], ["Be", 0.1418, 0.9149, 0.71], ["O", 0.7455, 0.2472, 0.7042], ["O", 0.2053, 0.9059, 0.8661], ["Al", 0.6577, 0.658, 0.9381], ["Al", 0.4425, 0.3465, 0.9037], ["O", 0.179, 0.3587, 0.9617], ["O", 0.7056, 0.0899, 0.7591], ["O", 0.1777, 0.7848, 0.7055], ["O", 0.6328, 0.7996, 0.6524], ["O", 0.8191, 0.6796, 0.9616], ["Al", 0.1219, 0.4999, 0.7718], ["Al", 0.5047, 0.8424, 0.6723], ["O", 0.5047, 0.2109, 0.9099], ["O", 0.2323, 0.6622, 0.8608], ["Be", 0.0547, 0.3146, 0.8217], ["O", 0.9786, 0.8544, 0.7008], ["O", 0.5041, 0.002, 0.9627], ["O", 0.5348, 0.4976, 0.7565], ["O", 0.3797, 0.4911, 0.8416], ["Al", 0.2908, 0.5865, 0.8334], ["O", 0.8257, 0.6696, 0.8662], ["O", 0.6275, 0.7933, 0.7545], ["O", 0.2492, 0.8841, 0.8115], ["N", 0.8591, 0.5436, 0.718], ["O", 0.4922, 0.0202, 0.861], ["Al", 0.2963, 0.2891, 0.8371], ["O", 0.1254, 0.8247, 0.6522], ["O", 0.8605, 0.4778, 0.9126], ["O", 0.1223, 0.9446, 0.7625], ["O", 0.5437, 0.5079, 0.6527], ["Al", 0.3101, 0.5747, 0.7144], ["Be", 0.5241, 0.3545, 0.6688], ["O", 0.6613, 0.6714, 0.7029], ["N", 0.7591, 0.4958, 0.8039], ["O", 0.1575, 0.3203, 0.6549], ["O", 0.3592, 0.4402, 0.7129], ["Be", 0.6579, 0.6676, 0.7619], ["O", 0.3053, 0.3702, 0.9162], ["O", 0.8424, 0.1366, 0.9623], ["Be", 0.6278, 0.8061, 0.8998], ["O", 0.0145, 0.1866, 0.702], ["O", 0.714, 0.3486, 0.7576], ["O", 0.0029, 0.4871, 0.6528], ["O", 0.6606, 0.8345, 0.9647], ["Be", 0.616, 0.7915, 0.7186], ["Al", 0.1554, 0.6476, 0.9447], ["Al", 0.7569, 0.506, 0.8873], ["Be", 0.9031, 0.8272, 0.8878], ["O", 0.8306, 0.7128, 0.6521], ["O", 0.2034, 0.2611, 0.76], ["Al", 0.8724, 0.0193, 0.9374], ["Be", 0.9869, 0.8442, 0.6655], ["Be", 0.1374, 0.314, 0.9248], ["O", 0.4155, 0.1952, 0.7613], ["O", 0.6145, 0.5093, 0.9095], ["O", 0.4541, 0.3582, 0.8099], ["N", 0.3254, 0.7309, 0.6549], ["Al", 0.0509, 0.6116, 0.7203], ["O", 0.0138, 0.8309, 0.9123], ["O", 0.0297, 0.0124, 0.6533], ["O", 0.916, 0.2231, 0.806], ["O", 0.1232, 0.5013, 0.7042], ["O", 0.4686, 0.0385, 0.7148], ["O", 0.693, 0.2159, 0.8137], ["O", 0.369, 0.1699, 0.963], ["Al", 0.5108, 0.8408, 0.9445], ["O", 0.9813, 0.9688, 0.9619], ["O", 0.621, 0.9587, 0.9144], ["Al", 0.6368, 0.0024, 0.8761], ["Be", 0.8526, 0.0863, 0.6862], ["O", 0.5023, 0.5269, 0.9631], ["Al", 0.6897, 0.1968, 0.6671], ["O", 0.6416, 0.3177, 0.6507], ["Al", 0.1723, 0.1687, 0.6763], ["O", 0.7017, 0.9707, 0.7022], ["O", 0.2865, 0.5431, 0.7545], ["Al", 0.1095, 0.7983, 0.7859], ["N", 0.5507, 0.348, 0.7049], ["Al", 0.5955, 0.8012, 0.8279], ["Al", 0.3209, 0.852, 0.8441], ["O", 0.1155, 0.266, 0.8487], ["Al", 0.1093, 0.9463, 0.8382], ["O", 0.8092, 0.1216, 0.8618], ["Al", 0.3423, 0.5286, 0.9393], ["O", 0.9897, 0.5035, 0.9636], ["Be", 0.3363, 0.4236, 0.7495], ["O", 0.6119, 0.8304, 0.8664], ["O", 0.3827, 0.2539, 0.8678], ["O", 0.2113, 0.7532, 0.9118], ["Al", 0.7442, 0.9582, 0.7719], ["O", 0.5454, 0.0182, 0.6538], ["Be", 0.5211, 0.474, 0.7171], ["Be", 0.5058, 0.5126, 0.8212], ["O", 0.978, 0.3332, 0.7557], ["Be", 0.9948, 0.8228, 0.9468], ["Be", 0.9544, 0.8942, 0.759], ["Be", 0.8414, 0.4323, 0.944], ["Al", 0.8072, 0.6608, 0.8252], ["Al", 0.4187, 0.1695, 0.7202], ["O", 0.4595, 0.7448, 0.7066], ["O", 0.782, 0.8373, 0.9136], ["Be", 0.2009, 0.6251, 0.8935], ["Al", 0.2404, 0.1279, 0.7766], ["N", 0.8522, 0.1848, 0.6567], ["O", 0.1213, 0.7951, 0.9639], ["Be", 0.7781, 0.1279, 0.8251], ["N", 0.0586, 0.629, 0.7649], ["Be", 0.1451, 0.8373, 0.8971], ["Al", 0.5657, 0.3631, 0.7782], ["O", 0.4179, 0.7639, 0.8217], ["O", 0.2325, 0.0879, 0.7056], ["Al", 0.8502, 0.5538, 0.7637]]}, "structure_after_r2scan": {"lattice_angstrom": [[9.228, 5.328, 0.0], [-9.228, 5.328, 0.0], [0.0, 0.0, 44.488]], "sites_fractional": [["Si", 0.0014, 0.4994, 0.6165], ["Si", 0.1613, 0.8317, 0.6158], ["Si", 0.0053, 0.0036, 0.6157], ["Si", 0.1693, 0.335, 0.6168], ["Si", 0.3297, 0.6795, 0.6188], ["Si", 0.336, 0.1748, 0.6168], ["Si", 0.5055, 0.5019, 0.6163], ["Si", 0.6612, 0.8278, 0.6153], ["Si", 0.5059, 0.0017, 0.6163], ["Si", 0.6651, 0.3344, 0.6139], ["Si", 0.8331, 0.6734, 0.6154], ["Si", 0.8412, 0.1695, 0.6174], ["C", 0.1629, 0.6673, 0.6014], ["C", 0.3351, 0.0029, 0.6047], ["C", 0.1691, 0.1701, 0.6018], ["C", 0.336, 0.506, 0.6053], ["C", 0.5007, 0.8359, 0.6014], ["C", 0.5, 0.3351, 0.6008], ["C", 0.6663, 0.667, 0.6006], ["C", 0.8336, 0.9985, 0.6037], ["C", 0.6717, 0.1692, 0.6019], ["C", 0.8342, 0.5036, 0.6031], ["C", 0.0002, 0.8369, 0.6008], ["C", 0.0035, 0.3341, 0.6017], ["Si", 0.166, 0.6664, 0.5596], ["Si", 0.3338, 0.0005, 0.5604], ["Si", 0.1671, 0.1674, 0.5594], ["Si", 0.3337, 0.5015, 0.5608], ["Si", 0.4998, 0.8335, 0.5594], ["Si", 0.4995, 0.3335, 0.559], ["Si", 0.6663, 0.6665, 0.5589], ["Si", 0.8332, 0.9997, 0.5601], ["Si", 0.6679, 0.1667, 0.5595], ["Si", 0.8339, 0.5011, 0.5598], ["Si", 0.9997, 0.8337, 0.559], ["Si", 0.0007, 0.3333, 0.5596], ["C", 0.1667, 0.5, 0.5454], ["C", 0.3333, 0.8333, 0.5454], ["C", 0.1667, 1.0, 0.5454], ["C", 0.3333, 0.3333, 0.5454], ["C", 0.5, 0.6667, 0.5454], ["C", 0.5, 0.1667, 0.5454], ["C", 0.6667, 0.5, 0.5454], ["C", 0.8333, 0.8333, 0.5454], ["C", 0.6667, 1.0, 0.5454], ["C", 0.8333, 0.3333, 0.5454], ["C", 0.0, 0.6667, 0.5454], ["C", 0.0, 0.1667, 0.5454], ["Si", 0.1667, 0.5, 0.5028], ["Si", 0.3333, 0.8333, 0.5028], ["Si", 0.1667, 1.0, 0.5028], ["Si", 0.3333, 0.3333, 0.5028], ["Si", 0.5, 0.6667, 0.5028], ["Si", 0.5, 0.1667, 0.5028], ["Si", 0.6667, 0.5, 0.5028], ["Si", 0.8333, 0.8333, 0.5028], ["Si", 0.6667, 1.0, 0.5028], ["Si", 0.8333, 0.3333, 0.5028], ["Si", 0.0, 0.6667, 0.5028], ["Si", 0.0, 0.1667, 0.5028], ["C", 0.1667, 0.6667, 0.4886], ["C", 0.3333, 0.0, 0.4886], ["C", 0.1667, 0.1667, 0.4886], ["C", 0.3333, 0.5, 0.4886], ["C", 0.5, 0.8333, 0.4886], ["C", 0.5, 0.3333, 0.4886], ["C", 0.6667, 0.6667, 0.4886], ["C", 0.8333, 0.0, 0.4886], ["C", 0.6667, 0.1667, 0.4886], ["C", 0.8333, 0.5, 0.4886], ["C", 0.0, 0.8333, 0.4886], ["C", 0.0, 0.3333, 0.4886], ["Si", 0.1667, 0.6667, 0.4462], ["Si", 0.3333, 0.0, 0.4462], ["Si", 0.1667, 0.1667, 0.4462], ["Si", 0.3333, 0.5, 0.4462], ["Si", 0.5, 0.8333, 0.4462], ["Si", 0.5, 0.3333, 0.4462], ["Si", 0.6667, 0.6667, 0.4462], ["Si", 0.8333, 0.0, 0.4462], ["Si", 0.6667, 0.1667, 0.4462], ["Si", 0.8333, 0.5, 0.4462], ["Si", 0.0, 0.8333, 0.4462], ["Si", 0.0, 0.3333, 0.4462], ["C", 1.0, 0.5, 0.4322], ["C", 0.1667, 0.8333, 0.4322], ["C", 0.0, 0.0, 0.4322], ["C", 0.1667, 0.3333, 0.4322], ["C", 0.3333, 0.6667, 0.4322], ["C", 0.3333, 0.1667, 0.4322], ["C", 0.5, 0.5, 0.4322], ["C", 0.6667, 0.8333, 0.4322], ["C", 0.5, 1.0, 0.4322], ["C", 0.6667, 0.3333, 0.4322], ["C", 0.8333, 0.6667, 0.4322], ["C", 0.8333, 0.1667, 0.4322], ["Si", 1.0, 0.5, 0.3896], ["Si", 0.1667, 0.8333, 0.3896], ["Si", 0.0, 0.0, 0.3896], ["Si", 0.1667, 0.3333, 0.3896], ["Si", 0.3333, 0.6667, 0.3896], ["Si", 0.3333, 0.1667, 0.3896], ["Si", 0.5, 0.5, 0.3896], ["Si", 0.6667, 0.8333, 0.3896], ["Si", 0.5, 1.0, 0.3896], ["Si", 0.6667, 0.3333, 0.3896], ["Si", 0.8333, 0.6667, 0.3896], ["Si", 0.8333, 0.1667, 0.3896], ["C", 0.1667, 0.6667, 0.3754], ["C", 0.3333, 0.0, 0.3754], ["C", 0.1667, 0.1667, 0.3754], ["C", 0.3333, 0.5, 0.3754], ["C", 0.5, 0.8333, 0.3754], ["C", 0.5, 0.3333, 0.3754], ["C", 0.6667, 0.6667, 0.3754], ["C", 0.8333, 0.0, 0.3754], ["C", 0.6667, 0.1667, 0.3754], ["C", 0.8333, 0.5, 0.3754], ["C", 0.0, 0.8333, 0.3754], ["C", 0.0, 0.3333, 0.3754], ["H", 0.1667, 0.6667, 0.3514], ["H", 0.3333, 0.0, 0.3514], ["H", 0.1667, 0.1667, 0.3514], ["H", 0.3333, 0.5, 0.3514], ["H", 0.5, 0.8333, 0.3514], ["H", 0.5, 0.3333, 0.3514], ["H", 0.6667, 0.6667, 0.3514], ["H", 0.8333, 0.0, 0.3514], ["H", 0.6667, 0.1667, 0.3514], ["H", 0.8333, 0.5, 0.3514], ["H", 0.0, 0.8333, 0.3514], ["H", 0.0, 0.3333, 0.3514], ["Si", 0.998, 0.4976, 0.0007], ["Si", 0.1579, 0.8255, 0.0002], ["Si", 0.9951, 0.9925, 0.9989], ["Si", 0.165, 0.3327, 0.9983], ["Si", 0.3328, 0.6671, 0.0007], ["Si", 0.3367, 0.165, 0.9988], ["Si", 0.4978, 0.5007, 0.9998], ["Si", 0.6672, 0.8333, 0.0019], ["Si", 0.498, 0.996, 0.0009], ["Si", 0.6698, 0.3316, 0.0004], ["Si", 0.8274, 0.6649, 0.9991], ["Si", 0.8336, 0.1587, 0.9985], ["C", 0.1643, 0.6635, 0.0147], ["C", 0.3293, 0.9946, 0.0134], ["C", 0.1657, 0.1636, 0.0113], ["C", 0.3307, 0.4975, 0.014], ["C", 0.5002, 0.8328, 0.0149], ["C", 0.5018, 0.334, 0.0133], ["C", 0.6642, 0.6649, 0.0144], ["C", 0.8342, 0.9971, 0.0149], ["C", 0.6667, 0.1634, 0.0136], ["C", 0.832, 0.4999, 0.0136], ["C", 0.9953, 0.8293, 0.0142], ["C", 0.9973, 0.3297, 0.0131], ["Si", 0.1661, 0.6659, 0.0568], ["Si", 0.3322, 0.9988, 0.0563], ["Si", 0.1664, 0.166, 0.0555], ["Si", 0.3326, 0.4993, 0.0563], ["Si", 0.5001, 0.8334, 0.057], ["Si", 0.5004, 0.3337, 0.0562], ["Si", 0.6665, 0.6663, 0.0567], ["Si", 0.8339, 0.9997, 0.0568], ["Si", 0.6669, 0.1659, 0.0564], ["Si", 0.8329, 0.5003, 0.0565], ["Si", 0.9987, 0.8325, 0.0565], ["Si", 0.9995, 0.3324, 0.056], ["C", 0.1667, 0.5, 0.0706], ["C", 0.3333, 0.8333, 0.0706], ["C", 0.1667, 1.0, 0.0706], ["C", 0.3333, 0.3333, 0.0706], ["C", 0.5, 0.6667, 0.0706], ["C", 0.5, 0.1667, 0.0706], ["C", 0.6667, 0.5, 0.0706], ["C", 0.8333, 0.8333, 0.0706], ["C", 0.6667, 1.0, 0.0706], ["C", 0.8333, 0.3333, 0.0706], ["C", 0.0, 0.6667, 0.0706], ["C", 0.0, 0.1667, 0.0706], ["Si", 0.1667, 0.5, 0.1132], ["Si", 0.3333, 0.8333, 0.1132], ["Si", 0.1667, 1.0, 0.1132], ["Si", 0.3333, 0.3333, 0.1132], ["Si", 0.5, 0.6667, 0.1132], ["Si", 0.5, 0.1667, 0.1132], ["Si", 0.6667, 0.5, 0.1132], ["Si", 0.8333, 0.8333, 0.1132], ["Si", 0.6667, 1.0, 0.1132], ["Si", 0.8333, 0.3333, 0.1132], ["Si", 0.0, 0.6667, 0.1132], ["Si", 0.0, 0.1667, 0.1132], ["C", 0.1667, 0.6667, 0.1274], ["C", 0.3333, 0.0, 0.1274], ["C", 0.1667, 0.1667, 0.1274], ["C", 0.3333, 0.5, 0.1274], ["C", 0.5, 0.8333, 0.1274], ["C", 0.5, 0.3333, 0.1274], ["C", 0.6667, 0.6667, 0.1274], ["C", 0.8333, 0.0, 0.1274], ["C", 0.6667, 0.1667, 0.1274], ["C", 0.8333, 0.5, 0.1274], ["C", 0.0, 0.8333, 0.1274], ["C", 0.0, 0.3333, 0.1274], ["Si", 0.1667, 0.6667, 0.1698], ["Si", 0.3333, 0.0, 0.1698], ["Si", 0.1667, 0.1667, 0.1698], ["Si", 0.3333, 0.5, 0.1698], ["Si", 0.5, 0.8333, 0.1698], ["Si", 0.5, 0.3333, 0.1698], ["Si", 0.6667, 0.6667, 0.1698], ["Si", 0.8333, 0.0, 0.1698], ["Si", 0.6667, 0.1667, 0.1698], ["Si", 0.8333, 0.5, 0.1698], ["Si", 0.0, 0.8333, 0.1698], ["Si", 0.0, 0.3333, 0.1698], ["C", 1.0, 0.5, 0.1838], ["C", 0.1667, 0.8333, 0.1838], ["C", 0.0, 0.0, 0.1838], ["C", 0.1667, 0.3333, 0.1838], ["C", 0.3333, 0.6667, 0.1838], ["C", 0.3333, 0.1667, 0.1838], ["C", 0.5, 0.5, 0.1838], ["C", 0.6667, 0.8333, 0.1838], ["C", 0.5, 1.0, 0.1838], ["C", 0.6667, 0.3333, 0.1838], ["C", 0.8333, 0.6667, 0.1838], ["C", 0.8333, 0.1667, 0.1838], ["Si", 1.0, 0.5, 0.2264], ["Si", 0.1667, 0.8333, 0.2264], ["Si", 0.0, 0.0, 0.2264], ["Si", 0.1667, 0.3333, 0.2264], ["Si", 0.3333, 0.6667, 0.2264], ["Si", 0.3333, 0.1667, 0.2264], ["Si", 0.5, 0.5, 0.2264], ["Si", 0.6667, 0.8333, 0.2264], ["Si", 0.5, 1.0, 0.2264], ["Si", 0.6667, 0.3333, 0.2264], ["Si", 0.8333, 0.6667, 0.2264], ["Si", 0.8333, 0.1667, 0.2264], ["C", 0.1667, 0.6667, 0.2406], ["C", 0.3333, 0.0, 0.2406], ["C", 0.1667, 0.1667, 0.2406], ["C", 0.3333, 0.5, 0.2406], ["C", 0.5, 0.8333, 0.2406], ["C", 0.5, 0.3333, 0.2406], ["C", 0.6667, 0.6667, 0.2406], ["C", 0.8333, 0.0, 0.2406], ["C", 0.6667, 0.1667, 0.2406], ["C", 0.8333, 0.5, 0.2406], ["C", 0.0, 0.8333, 0.2406], ["C", 0.0, 0.3333, 0.2406], ["H", 0.1667, 0.6667, 0.2646], ["H", 0.3333, 0.0, 0.2646], ["H", 0.1667, 0.1667, 0.2646], ["H", 0.3333, 0.5, 0.2646], ["H", 0.5, 0.8333, 0.2646], ["H", 0.5, 0.3333, 0.2646], ["H", 0.6667, 0.6667, 0.2646], ["H", 0.8333, 0.0, 0.2646], ["H", 0.6667, 0.1667, 0.2646], ["H", 0.8333, 0.5, 0.2646], ["H", 0.0, 0.8333, 0.2646], ["H", 0.0, 0.3333, 0.2646], ["N", 0.3364, 0.6818, 0.9625], ["Be", 0.7158, 0.3466, 0.8264], ["Al", 0.8305, 0.6846, 0.7162], ["Al", 0.0261, 0.3541, 0.6742], ["O", 0.1847, 0.526, 0.9176], ["Al", 0.7983, 0.2457, 0.7787], ["Al", 0.0237, 0.1903, 0.7436], ["O", 0.976, 0.9521, 0.8639], ["O", 0.9829, 0.7891, 0.8146], ["Be", 0.7135, 0.3657, 0.7173], ["Be", 0.2081, 0.7578, 0.6715], ["Al", 0.9763, 0.1151, 0.8724], ["O", 0.1462, 0.4606, 0.8108], ["Al", 0.6337, 0.0649, 0.7235], ["N", 0.8291, 0.7104, 0.7581], ["Be", 0.6632, 0.663, 0.6662], ["Al", 0.5049, 0.1772, 0.8699], ["O", 0.6395, 0.6545, 0.8187], ["O", 0.6836, 0.3215, 0.9624], ["O", 0.1996, 0.1038, 0.8165], ["O", 0.7164, 0.9486, 0.8109], ["O", 0.3416, 0.2112, 0.6534], ["O", 0.6686, 0.3401, 0.861], ["O", 0.9922, 0.1373, 0.9132], ["O", 0.9189, 0.0092, 0.7581], ["O", 0.5029, 0.6765, 0.9208], ["Al", 0.5182, 0.164, 0.9473], ["Be", 0.1391, 0.9028, 0.7093], ["O", 0.7382, 0.2331, 0.7048], ["O", 0.2088, 0.9046, 0.865], ["Al", 0.6538, 0.6389, 0.9373], ["Al", 0.4347, 0.3303, 0.9039], ["O", 0.1742, 0.3483, 0.9616], ["O", 0.7046, 0.0773, 0.7589], ["O", 0.1737, 0.7725, 0.7054], ["O", 0.6306, 0.7925, 0.6521], ["O", 0.8155, 0.6704, 0.9615], ["Al", 0.1187, 0.4874, 0.7725], ["Al", 0.5059, 0.837, 0.6729], ["O", 0.4995, 0.1973, 0.9101], ["O", 0.2325, 0.661, 0.8605], ["Be", 0.0517, 0.3028, 0.8226], ["O", 0.9763, 0.8433, 0.7007], ["O", 0.5041, 0.9974, 0.9624], ["O", 0.5341, 0.485, 0.7562], ["O", 0.3765, 0.4791, 0.842], ["Al", 0.2888, 0.5769, 0.8343], ["O", 0.8257, 0.656, 0.8664], ["O", 0.6249, 0.7805, 0.7541], ["O", 0.255, 0.8751, 0.8102], ["N", 0.8568, 0.5305, 0.7178], ["O", 0.4942, 0.0085, 0.862], ["Al", 0.2932, 0.2771, 0.8373], ["O", 0.1239, 0.8183, 0.6522], ["O", 0.8567, 0.4681, 0.9126], ["O", 0.1193, 0.9323, 0.7625], ["O", 0.5435, 0.5024, 0.6527], ["Al", 0.3075, 0.5618, 0.7149], ["Be", 0.5213, 0.3466, 0.6688], ["O", 0.6635, 0.6658, 0.7026], ["N", 0.7579, 0.4826, 0.8042], ["O", 0.1556, 0.3137, 0.6548], ["O", 0.3534, 0.4245, 0.7133], ["Be", 0.6565, 0.655, 0.7611], ["O", 0.2957, 0.3533, 0.9165], ["O", 0.8388, 0.1361, 0.9626], ["Be", 0.6277, 0.7873, 0.8995], ["O", 0.0097, 0.1756, 0.7021], ["O", 0.71, 0.3362, 0.7578], ["O", 0.0075, 0.4854, 0.6526], ["O", 0.6661, 0.8401, 0.9645], ["Be", 0.6128, 0.7761, 0.7183], ["Al", 0.1621, 0.6545, 0.9441], ["Al", 0.7524, 0.4915, 0.887], ["Be", 0.9012, 0.813, 0.8883], ["O", 0.8296, 0.7073, 0.6519], ["O", 0.1976, 0.2464, 0.7601], ["Al", 0.8429, 0.9997, 0.9386], ["Be", 0.9845, 0.8372, 0.6654], ["Be", 0.1336, 0.2661, 0.9288], ["O", 0.4113, 0.1838, 0.7612], ["O", 0.6066, 0.4927, 0.9088], ["O", 0.4525, 0.3469, 0.8103], ["N", 0.3274, 0.7297, 0.6547], ["Al", 0.0488, 0.5997, 0.7206], ["O", 0.019, 0.8275, 0.9122], ["O", 0.0292, 0.0065, 0.6532], ["O", 0.9146, 0.2117, 0.8062], ["O", 0.1222, 0.4909, 0.7041], ["O", 0.4612, 0.0219, 0.7157], ["O", 0.6901, 0.202, 0.8137], ["O", 0.37, 0.1681, 0.963], ["Al", 0.5105, 0.833, 0.9445], ["O", 0.9725, 0.9616, 0.9618], ["O", 0.6428, 0.9566, 0.9159], ["Al", 0.641, 0.994, 0.8771], ["Be", 0.849, 0.0804, 0.686], ["O", 0.5, 0.5203, 0.9629], ["Al", 0.6872, 0.1906, 0.6674], ["O", 0.6413, 0.3125, 0.6507], ["Al", 0.171, 0.161, 0.6762], ["O", 0.6947, 0.9607, 0.701], ["O", 0.2823, 0.5289, 0.7549], ["Al", 0.1114, 0.7874, 0.7859], ["N", 0.5463, 0.3336, 0.7048], ["Al", 0.5956, 0.7891, 0.8284], ["Al", 0.3236, 0.8464, 0.8432], ["O", 0.1129, 0.2525, 0.8494], ["Al", 0.104, 0.9371, 0.8383], ["O", 0.8103, 0.1115, 0.8619], ["Al", 0.3302, 0.5193, 0.9381], ["O", 0.994, 0.5064, 0.9633], ["Be", 0.3271, 0.4071, 0.7498], ["O", 0.6104, 0.8206, 0.867], ["O", 0.3778, 0.2399, 0.8681], ["O", 0.2323, 0.7725, 0.9122], ["Al", 0.7404, 0.9443, 0.772], ["O", 0.5457, 0.0133, 0.6537], ["Be", 0.5125, 0.4531, 0.7183], ["Be", 0.5052, 0.5004, 0.8224], ["O", 0.9752, 0.3215, 0.756], ["Be", 0.996, 0.8233, 0.9465], ["Be", 0.9517, 0.8809, 0.7591], ["Be", 0.845, 0.4294, 0.9442], ["Al", 0.8079, 0.6482, 0.8255], ["Al", 0.4137, 0.1551, 0.7202], ["O", 0.4567, 0.7298, 0.7063], ["O", 0.7749, 0.81, 0.9134], ["Be", 0.2141, 0.6402, 0.8938], ["Al", 0.2364, 0.1144, 0.7767], ["N", 0.8514, 0.1825, 0.6567], ["O", 0.1229, 0.7966, 0.9638], ["Be", 0.7772, 0.116, 0.8252], ["N", 0.0568, 0.617, 0.7649], ["Be", 0.1558, 0.8455, 0.8971], ["Al", 0.5627, 0.3506, 0.7785], ["O", 0.419, 0.7514, 0.8218], ["O", 0.2296, 0.0761, 0.7049], ["Al", 0.8481, 0.5413, 0.7639]]}, "definitions": "The barrier for holes is the channel's valence edge less the insulator's, and that for electrons is the insulator's conduction edge less the channel's. By our own rule, the glass's valence edge passes over one filled level for every 20 anions, which in oxides usually puts it 0.2 to 0.7 eV under the highest, and with nitrogen can put it further. Its conduction edge passes over up to as many empty levels that are spread over fewer than ten atoms.", "run_times": ["r²SCAN and HSE06 on the channel's crystal (8 atoms): 8 s on 16 vCPUs (Intel Xeon).", "melt, quench and vibrations of the glass with PET-MAD, 6 runs (134 atoms): 3,129 to 3,821 s each on 4 vCPUs (AMD EPYC).", "r²SCAN relaxation of the glass in the DFT code, 6 runs (134 atoms): 123 to 584 s each on 16 vCPUs (Intel Xeon).", "levels of the glass in the DFT code, once with HSE06 and twice with dielectric-dependent PBE0, 6 runs (134 atoms): 179 to 458 s each on 16 vCPUs (Intel Xeon).", "melt and quench of the insulator on the channel with PET-MAD, 10 runs (307 atoms): 661 to 3,464 s each on 16 vCPUs (AMD EPYC, Intel Xeon).", "r²SCAN relaxation of the stack in the DFT code, 10 runs (403 atoms): 183 to 529 s each on 16 vCPUs (Intel Xeon)."]}